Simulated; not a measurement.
{"formula": "Hf2Si", "space_group": "Pnma", "property": "optical response and colour of a metal", "method": {"name": "r²SCAN", "program": "dft", "known_error": "In our tests on 21 metals, its reflectance near 633 nm missed the measured one by 4 percentage points in the median, but by 19 to 28 in copper, TiN and AuAl₂, and in an earlier test by 38 in VN."}, "notes": ["The spectrum is that of independent particles, without local fields or spin–orbit coupling. The free electrons' damping isn't calculated, but taken as 0.1 eV. The transitions between bands are smeared by 0.1 eV, and their lifetimes, which would smooth peaks and dips, are left out.", "A reflectance is a flat surface's at normal incidence, and the colour is that of its mirror reflection in daylight. They and ε are means over polarisations. The film is free-standing and has that mean ε, and the sunlight is AM1.5G. The sphere is far smaller than the wavelength, and a value for a range is a mean over photon energy.", "The lowest plasmon is taken as the first energy at which ε₁ rises through zero with an ε₂ under 2, or under 5 if that zero is sharp. The strongest peak of energy loss can lie far higher. Over 8 eV ε₁ often grazes zero, so the plasmon can be many eV wide, and another zero could have counted. Its energy hasn't been tested against measurement."], "caution": "The crystal's structure or ground state is in some doubt; see the notes after the results.", "structure": {"cell": {"a": 5.86, "b": 4.376, "c": 8.66}, "sites": [["Hf", "4c", 0.0856, 0.25, 0.1974], ["Hf", "4c", 0.156, 0.25, 0.545], ["Si", "4c", 0.1968, 0.25, 0.8673]], "relaxed_in": "r²SCAN", "starting_structure": "a guess, made by putting other elements into a known structure and scaling its cell"}, "values": {"unscreened_plasma_energy_of_free_electrons_eV": 3.25, "least_unscreened_plasma_energy_over_polarisations_eV": 3.05, "polarisation_of_plasmon_and_onset": "along b", "lowest_plasmon_eV": 17.67, "interband_onset_eV": null, "reflectance_percent": {"450 nm": 51, "550 nm": 54, "633 nm": 52, "650 nm": 52}, "permittivity_at_633_nm": {"ε1": 5.5, "ε2": 22}, "interband_ε2": {"0.5 eV": 45, "0.75 eV": 37, "1 eV": 36, "1.25 eV": 31, "1.5 eV": 30, "2 eV": 22, "3 eV": 17, "5 eV": 10}, "colour_CIELAB": {"L*": 78, "a*": -2, "b*": 2, "C*": 3}, "sunlight_absorbed_by_an_opaque_piece_percent": 43, "daylight_through_a_10_nm_film_percent": 19, "width_of_hyperbolic_range_eV": 0.0, "absorption_of_a_small_sphere_in_water_um2_per_um3": {"400 to 700 nm": 13, "700 to 1350 nm": 4.6}, "mean_interband_ε2_from_800_to_2500_nm": 35}, "ground_state": {"method": "r²SCAN", "program": "dft", "energy_above_hull_meV_per_atom": 268, "magnetic_order": "none"}, "notes_on_the_results": {"notes": ["The free electrons' plasma energy is 3.25 eV (3.1 along a, 3.6 along b and 3.0 along c). The plasmon is given for light polarised along b, where the crystal conducts best. That polarisation's ε₁ first rises through zero at 1.09 eV, but with an ε₂ of 29 that is too damped to count as a plasmon. The lowest zero that is sharp, or has little loss, is the plasmon at 17.67 eV.", "For light polarised along b, the ε₂ of the transitions between bands is already over 1 at 0.3 eV, the lowest energy that is looked at, so no onset is given. A clear window, in which it stays under 1 just above the plasmon, is looked for only where the plasmon lies under 5 eV.", "At 633 nm, depending on the polarisation, it reflects 51% along a, 51% along b and 54% along c, a contrast of 3 points.", "The absorption of a small sphere of it in water has no strong, clear peak between 0.5 and 5 eV, but rises to 49 μm² per μm³ by 5 eV. The sphere's plasmon needs ε₁ near −3.5 and a small ε₂.", "From 3.62 eV to 4.40 eV, ε₁ is negative for one polarisation and positive for another, and that is the widest of several such stretches. But to count as hyperbolic it has to be larger in size than ε₂ in both, and no such range is 0.05 eV wide. Within that stretch it comes nearest at 3.84 eV, where ε is −0.02 + 15i along a, 1.1 + 12i along b and −1.2 + 13i along c.", "The remaining notes are on the crystal's structure and ground state.", "Started from a learned potential's guess instead, DFT relaxes the crystal into another form, with space group Pnma and 18.97 Å³ per atom, which is 104 meV per atom lower.", "The crystal lies 268 meV per atom above another structure of this formula, one from the Materials Project in space group I4/mcm."]}, "run_times": {"this_property": ["r²SCAN single point with independent-particle optics (12 atoms, 280 k-points, 140-point k-mesh for the optics, 219 bands, k·p interpolation between the k-points): 2.2 min on 4 vCPUs (AMD EPYC)."]}}